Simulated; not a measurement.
{"formula": "BaGe2", "space_group": "I4_1/amd", "property": "relaxed structure and ground state", "method": {"name": "r²SCANh", "program": "dft", "in_general": "The crystal is relaxed with density functional theory in a plane-wave PAW code, using r²SCANh, a hybrid of r²SCAN with a tenth of exact exchange, with spin. DFT starts from a learned potential's guess (PET-MAD or PET-OMat) where that lies near the starting structure, and from the starting structure too where the guess goes far. A few collinear magnetic orders are tried wherever a moment survives, and the relaxation keeps the starting symmetry unless such an order lowers it. All this is at 0 K, for perfectly ordered crystals, without zero-point energy, spin–orbit coupling, a Hubbard U or long-range dispersion forces. Here r²SCAN relaxes each crystal first and searches its magnetic orders. r²SCANh then relaxes it again on a coarser k-mesh, and its energy is corrected to the usual mesh by the change that r²SCAN shows between the two. That leaves an error of about 2 meV per atom in an insulator, and up to 20 in a metal. Where both functionals give a crystal no moments and a gap of over 0.15 eV, and r²SCAN shows that the coarser mesh displaces its structure, that is corrected in the same way."}, "notes": ["r²SCANh began from r²SCAN's result, and ran on a coarser k-mesh. Its energy is corrected to the usual mesh by the change that r²SCAN shows between the two, which in a metal leaves it uncertain by 5 to 20 meV per atom."], "structure": {"origin_choice": 2, "cell": {"a": 4.812, "c": 14.625}, "sites": [["Ba", "4a", 0, 0.75, 0.125], ["Ge", "8e", 0, 0.25, 0.292]], "relaxed_in": "r²SCANh", "starting_structure": "a measured one from the Crystallography Open Database", "before_relaxation": {"space_group": "I4_1/amd", "origin_choice": 2, "cell": {"a": 4.769, "c": 14.737}, "sites": [["Ba", "4a", 0, 0.75, 0.125], ["Ge", "8e", 0, 0.25, 0.2918]]}}, "values": {"volume_Å3_per_atom": 28.22, "density_g_per_cm3": 5.54, "formation_energy_eV_per_atom": -0.57, "band_gap_eV": 0.0, "magnetic_order": "none"}, "measured": ["Measured at an unlisted temperature: a = 4.769 Å and c = 14.737 Å (Zeitschrift für Naturforschung B 35, 397, 1980; COD 7221343). That crystal was made under high pressure. The relaxed volume is 1.0% larger. In the measured cell, the relaxed fractional coordinates put every atom within 0.01 Å of its measured place."], "notes_on_the_results": {"notes": ["Relaxed BaGe₂: space group I4_1/amd, 6 atoms in the primitive cell, 28.22 Å³ per atom, 5.54 g/cm³", "Neighbours: Ba has 12 Ge (4 at 3.43 and 8 at 3.61 Å). Ge has 3 Ge (1 at 2.43 and 2 at 2.70 Å) and 6 Ba (2 at 3.43 and 4 at 3.61 Å).", "Formation energy: −0.570 eV per atom, from bcc Ba (space group Im-3m) and Ge (space group Fd-3m).", "Magnetism: no moments.", "r²SCAN had relaxed the crystal to 28.19 Å³ per atom.", "Band gap (r²SCANh): none, so it is a metal."]}, "run_times": {"this_calculation": ["r²SCAN single point, 6 runs (6 atoms): from 4 s (64 k-points) to 10 s (512 k-points) on 4 vCPUs (AMD EPYC), summing to 41 s.", "r²SCAN relaxation (6 atoms, 243 k-points, 4 steps): 10 s on 4 vCPUs (AMD EPYC).", "r²SCANh relaxation (6 atoms, 64 k-points, 5 steps): 15 min on 16 vCPUs (AMD EPYC).", "Together these used 4.0 vCPU-hours."]}}